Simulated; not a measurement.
{"formula": "HgAl2Se4", "space_group": "I-4", "property": "point defect", "of": {"defect": "F on Se's site"}, "method": {"name": "HSE06 supercell at one k-point, with the atoms held where r²SCAN left them after a search in PBEsol, and corrected for its size", "program": "VASP 6.6.1, with our DFT code for the band gap and the permittivities, and pydefect 0.10.1 for the correction"}, "notes": ["Charges from +1 to −1 were calculated, in a supercell of 56 atoms whose images lie 11.6 Å apart. There, at one mean-value k-point, away from Γ, VASP relaxed eleven defect structures with PBEsol, and then, with r²SCAN, the best at each charge that the defect held. A relaxation stops, often at its first step in the second functional, once it is predicted to gain under 4 meV more in the first or 8 meV in the second, and that gain is counted. One that runs out of steps may have up to 50 meV left. The size correction (after Kumagai and Oba) uses a static permittivity of 10.0 to 11.5 by axis.", "Only the nearest neighbours are listed, so longer bonds may be left out.", "The remaining notes are on the crystal's structure and ground state.", "The gap in r²SCAN is typically 20 to 30% too narrow, by our tests.", "With spin–orbit coupling a gap in r²SCAN is usually too narrow, so it needn't be nearer the real one than the gap without."], "caution": "Some of these results are doubtful; see the notes after them.", "values": {"host_band_gap_eV": 2.41, "stable_charges": null, "transition_levels": [{"charges": "+1/-1", "above_valence_band_eV": null, "below_conduction_band_eV": null}]}, "structure": {"cell": {"a": 5.811, "c": 10.819}, "sites": [["Hg", "2a", 0, 0, 0], ["Al", "2b", 0, 0, 0.5], ["Al", "2c", 0, 0.5, 0.25], ["Se", "8g", 0.2279, 0.2307, 0.6377]], "relaxed_in": "r²SCAN", "starting_structure": "a measured one from the Crystallography Open Database"}, "ground_state": {"method": "r²SCAN", "program": "our DFT code", "energy_above_hull_meV_per_atom": 0, "magnetic_order": "none"}, "notes_on_the_results": {"notes": ["VASP then ran HSE06 on four of the defect's structures and on the perfect cell, with the atoms held. Those are the states that were stable in r²SCAN or might become so, and the hybrid hasn't tested any other charge. The valence-band top is the perfect cell's highest level, moved by r²SCAN's step from its k-point to the true top, and the gap of 2.4 eV is HSE06's by our DFT code. These values leave out spin–orbit coupling, which narrows the ground state's gap by 0.12 eV.", "As the Fermi level rises through the gap, the defect's charge seems to go from +1 to −1. (+1/−1) isn't settled: at a charge of 0, the study in r²SCAN, with self-interaction taken out, traps its electron, and the hybrid binds it less than that study does, and by under 0.6 eV if at all, on a structure from that study. Whatever that state's energy, the charges +1 and −1 cross 1.98 eV above the valence-band top and 0.43 eV below the conduction-band bottom, so the donor level is at least that deep. The charge of −1 may not be stable at all, since the state at a charge of 0 may lie lower.", "Counting from the valence-band top, the study from r²SCAN's energies, in the same gap, has (+1/−1) at 1.83 eV.", "At a charge of +1, it has 2 Al at 1.87 Å, where Se had 2 Al at 2.40 Å and 1 Hg at 2.68 Å (of which 1 Hg is now 3.91 Å away), and lies 1.0 Å off the site. At a charge of −1, it has 2 Al at 1.78 to 1.92 Å, where Se had 2 Al at 2.40 Å and 1 Hg at 2.68 Å (of which 1 Hg is now 2.90 Å away), and lies 1.3 Å off the site, and one Hg atom has moved 1.0 Å towards the defect's site.", "These further numbers aren't settled. A state at a charge of 0 isn't counted, since a carrier is bound less than in r²SCAN with its self-interaction taken out. If it is counted, then by HSE06's own states, at +1, 0 and −1, the metastable (+1/0) lies 0.07 eV below the conduction-band bottom.", "HSE06 often makes so wide a gap too narrow, by a few tenths of an eV or, in the widest, by over 2 eV, so levels may lie further from one edge or both than is given, and one just inside the true gap may be missed.", "The remaining notes are on the crystal's structure and ground state.", "Learned potentials relaxed some other structures of this formula and put them higher, and DFT didn't calculate them, so one may still be lower."], "on_the_method": {"known_error": "Twenty donors' levels were 0.13 eV from measured ones on average, but the eight deeper than 0.1 eV were 0.3 off and the worst 1.2."}}, "run_times": {"this_property": ["Our DFT code, r²SCAN single point (7 atoms, 4×4×4 k-mesh): 8 s on 4 vCPUs (Intel Xeon).", "Our DFT code, HSE06 single point with band energies (7 atoms, 4×4×4 k-mesh, bands at 1 k-point): 36 s on 16 vCPUs (Intel Xeon).", "Our DFT code, r²SCAN single point with band energies (7 atoms, 5×5×5 k-mesh, bands at 4 k-points): 9 s on 4 vCPUs (Intel Xeon).", "Our DFT code, r²SCAN DFPT Γ-point phonons, permittivity and Born charges with their ground state (7 atoms, 75 k-points, 7×7×7 k-mesh for the density and further k-points of its own for the field's response): 49 s on 16 vCPUs (AMD EPYC).", "pydefect, finite-size charge corrections, 16 runs: 2 to 3 s each on 4 vCPUs, summing to 34 s.", "Its runs, timed or not, include those on the perfect crystal, and the semilocal search for the defect's structures."]}}